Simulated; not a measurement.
{"formula": "C2H4K2N2O5", "space_group": "P2_1/c", "property": "point defect", "of": {"defect": "O vacancy", "site": ["O", "4e", 0.2665, 0.5366, 0.2054]}, "method": {"name": "DD-RSH-CAM supercell at one k-point, with the atoms held where r²SCAN+rVV10 left them after a search in PBEsol, and corrected for its size", "program": "VASP 6.6.1, with our DFT code for the band gap and the permittivities, and pydefect 0.10.1 for the correction", "known_error": "Seven anion vacancies' levels were 0.2 eV from measured ones on average."}, "notes": ["Charges from +2 to −2 were calculated, in a supercell of 120 atoms whose images lie 8.5 Å apart. There, at one mean-value k-point, away from Γ, VASP relaxed nine defect structures with PBEsol, and then, with r²SCAN+rVV10, the best at each charge that the defect held. A relaxation stops, often at its first step in the second functional, once it is predicted to gain under 4 meV more in the first or 8 meV in the second, and that gain is counted. One that runs out of steps may have up to 50 meV left. The size correction (after Kumagai and Oba) uses a static permittivity of 4.5 to 5.5 by axis. Of three sites it is on the one that is lowest at a charge of 0, by 0.79 and 2.38 eV in PBEsol. Its other charges were started only there, and on another site its levels may differ. Of the five sites that O has, only three were calculated.", "The exact exchange is cut off at 6.9 Å, the radius of a sphere of the supercell's volume, but the nearest images lie only 8.5 Å apart. A bond's or an ion's electrons spread over an Å or two, so they partly exchange with their own copies, which lowers the valence band, and can put a level in DD-RSH-CAM too high in the gap by perhaps 0.2 eV.", "The remaining notes are on the crystal's structure and ground state.", "The gap in r²SCAN+rVV10 is typically 20 to 30% too narrow, by our tests."], "caution": "Some of these results are doubtful; see the notes after them.", "values": {"stable_charges": null, "transition_levels": null}, "structure": {"cell": {"a": 7.73, "b": 13.367, "c": 7.045, "beta": 109.96}, "sites": [["K", "4e", 0.1192, 0.0286, 0.3225], ["K", "4e", 0.1868, 0.7376, 0.22], ["C", "4e", 0.1841, 0.1896, 0.7397], ["C", "4e", 0.3493, 0.1236, 0.8556], ["O", "4e", 0.0381, 0.1482, 0.6319], ["O", "4e", 0.1916, 0.595, 0.5137], ["O", "4e", 0.2086, 0.2176, 0.2639], ["O", "4e", 0.2665, 0.5366, 0.2054], ["O", "4e", 0.4444, 0.6596, 0.0305], ["N", "4e", 0.2594, 0.5067, 0.5222], ["N", "4e", 0.2959, 0.0199, 0.8635], ["H", "4e", 0.4089, 0.1508, 1.0101], ["H", "4e", 0.4176, 0.6055, 0.1094], ["H", "4e", 0.4524, 0.1261, 0.7814], ["H", "4e", 0.4279, 0.1806, 0.3941]], "relaxed_in": "r²SCAN+rVV10", "starting_structure": "a measured one from the Crystallography Open Database"}, "ground_state": {"method": "r²SCAN+rVV10", "program": "our DFT code", "energy_above_hull_meV_per_atom": 331, "magnetic_order": "none"}, "notes_on_the_results": {"notes": ["VASP then ran DD-RSH-CAM on two of the defect's structures and on the perfect cell, with the atoms held. Those are the states that were stable in r²SCAN or might become so, and the hybrid hasn't tested any other charge. The valence-band top is the perfect cell's highest level, moved by r²SCAN's step from its k-point to the true top, and the gap of 7.1 eV is DD-RSH-CAM's by our DFT code. DD-RSH-CAM's share of exact exchange falls from 100% at short range to 41% at long range, which is the inverse of the crystal's electronic permittivity, and is half way between at 0.3 Å.", "Its levels in DD-RSH-CAM aren't settled, since the exact exchange reaches too far for a supercell of this shape.", "Counting from the valence-band top, the study from r²SCAN+rVV10's energies, in HSE06's gap of 4.5 eV, has no level in the gap.", "These further numbers aren't settled. By DD-RSH-CAM's own states, at +1 and 0, (+1/0) lies 0.83 eV above the valence-band top."]}, "run_times": {"this_property": ["Our DFT code, r²SCAN DFPT permittivity and Born charges with their ground state (60 atoms, 20 k-points, further k-points of its own for the field's response): 31 s on 16 vCPUs (AMD EPYC).", "Our DFT code, RPA@r²SCAN dielectric matrix at one q-point with its ground state (60 atoms, 2 k-points, 2,854 empty bands, 100 eV screening cutoff): 3.1 min on 16 vCPUs (AMD EPYC).", "Our DFT code, DD-RSH-CAM single point (60 atoms, 10 k-points): 2.6 min on 32 vCPUs (Intel Xeon).", "Our DFT code, DD-RSH-CAM's screened stand-in single point with band energies (60 atoms, 10 k-points, bands at 4 k-points): 5.5 min on 32 vCPUs (Intel Xeon).", "Our DFT code, r²SCAN single point, 2 runs (60 atoms): 10 s (20 k-points) and 21 s (60 k-points) on 16 vCPUs (AMD EPYC).", "Our DFT code, r²SCAN single point with band energies, 3 runs (60 atoms): from 14 s (32 k-points, bands at 4 k-points) to 28 s (20 k-points, bands at 81 k-points) on 16 vCPUs (AMD EPYC), summing to 67 s.", "Our DFT code, HSE06 single point with band energies (60 atoms, 10 k-points, bands at 2 k-points): 2.9 min on 32 vCPUs (AMD EPYC).", "Our DFT code, r²SCAN DFPT Γ-point phonons, permittivity and Born charges with their ground state (60 atoms, 20 k-points, further k-points of its own for the field's response): 3.7 min on 16 vCPUs (AMD EPYC).", "pydefect, finite-size charge corrections, 8 runs: 2 to 4 s each on 4 vCPUs (AMD EPYC), summing to 23 s.", "Its runs, timed or not, include those on the perfect crystal, and the semilocal search for the defect's structures."]}}